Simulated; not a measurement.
{"formula": "Ca5Au4Ga", "space_group": "P4/mmm", "property": "plasma frequency and Fermi velocity", "method": {"name": "r²SCAN", "program": "The DFT code and BoltzTraP2 26.3.1", "known_error": "In our tests on 28 metals, its plasma frequencies missed the measured ones by 13% in the median and were mostly too high, most of all in the magnets Fe and FeSn, at 1.7 and 2.6 times the measured."}, "notes": ["BoltzTraP2 interpolated the bands from 570 irreducible k-points. The sums over the Fermi surface are at 300 K, without spin–orbit coupling. The plasma frequency is Drude's, unscreened. All electrons are taken to have one mean free path λ, which isn't calculated. Correlations that make electrons heavier are left out."], "values": {"plasma_frequency_eV": 5.81, "rms_fermi_velocity_1e5_m_per_s": 7.5, "resistivity_times_mean_free_path_1e-16_ohm_m2": 12.0, "lowest_plasma_frequency_eV": 4.91, "highest_plasma_frequency_eV": 6.21, "resistivity_times_mean_free_path_along_best_axis_1e-16_ohm_m2": 10.2, "resistivity_times_mean_free_path_along_worst_axis_1e-16_ohm_m2": 19.1}, "structure": {"cell": {"a": 3.592, "c": 18.34}, "sites": [["Ca", "1a", 0, 0, 0], ["Ca", "2g", 0, 0, 0.198], ["Ca", "2g", 0, 0, 0.3961], ["Au", "2h", 0.5, 0.5, 0.0985], ["Au", "2h", 0.5, 0.5, 0.2982], ["Ga", "1d", 0.5, 0.5, 0.5]], "relaxed_in": "r²SCAN", "starting_structure": "a calculated one from the Alexandria database"}, "ground_state": {"method": "r²SCAN", "program": "dft", "energy_above_hull_meV_per_atom": 42, "magnetic_order": "none"}, "notes_on_the_results": {"notes": ["The plasma frequency is 6.21 eV in the ab plane and 4.91 along c, with a root mean square of 5.81. On their own k-mesh, these sums have 0.54 states per eV and atom at the Fermi level.", "The resistivity times λ is 10.2 × 10⁻¹⁶ Ω m² in the ab plane and 19.1 along c, with a harmonic mean of 12.0."]}, "run_times": {"this_property": ["r²SCAN single point with band energies (10 atoms, 256 k-points, bands at 45 k-points): 22 s on 4 vCPUs (AMD EPYC).", "r²SCAN single point with band energies, 6 runs (10 atoms, 256 k-points): from 11 s (bands at 108 k-points) to 20 s (bands at 320 k-points) on 16 vCPUs (AMD EPYC), summing to 92 s.", "BoltzTraP2, band interpolation and Boltzmann transport, 4 runs (10 atoms, 10 bands): from 15 s (45 irreducible k-points) to 28 s (570 irreducible k-points) on 4 vCPUs (AMD EPYC), summing to 82 s.", "Together these used 31 vCPU-minutes."]}}